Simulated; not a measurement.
{"formula": "Gd11Ni4In9", "space_group": "Cmmm", "property": "orbital make-up of the electronic states", "method": {"name": "r²SCAN, with Löwdin's projections of the states", "program": "our DFT code", "known_error": "In our tests on 61 crystals, our DFT code and VASP agreed within 0.05 eV on a centre and 1 point on a share nine times in ten, but another choice of orbitals often changes a share by 10 to 60% of itself, and typically moves a centre by 0.1 eV, or by 0.3 for an early metal's d and 0.7 for a metal's p."}, "notes": ["Our DFT code projects the states on free atoms' orbitals, made orthogonal by Löwdin's method, and our own script averages over energy, so counts and shares are approximate.", "A shell's centre is the mean energy of the middle 80% of its filled states, over all its element's atoms, and its marks are the means around their 10% and 90% points. Its count includes its share of the bonds, so a formally empty shell has one too.", "r²SCAN puts Gd's filled 4f states about 3 eV too high, and its empty ones too low.", "Energies are from the Fermi level, and states are counted down to −12 eV, or −17 for Gd 5d, In 5s and In 5p. A shell may have gaps between its marks, so its centre is a mean and needn't be a level. Weight in a distant band can pull a mark far out, and the centre too.", "Densities of states are of both spins, and are converged to about 5%, except beside narrow peaks and in dips. Those at the Fermi level are averaged over about 0.1 eV, so beside a steep edge they take in its tail.", "The rest of the states lies in shells that aren't named, such as most elements' outer s, or in no orbital, as between the atoms. Most metals' empty p shells aren't projected on, so their neighbours' counts and shares take in part of that weight.", "The d shell of Gd is wide enough to take in part of the neighbours' states, so its weight in the filled states and at the Fermi level can be too high.", "These states are calculated without spin–orbit coupling, which would split Gd 4f and In 5p.", "The remaining notes are on the crystal's structure and ground state.", "r²SCAN can choose the wrong magnetic order in a metal."], "caution": "The crystal's structure or ground state is in some doubt; see the notes after the results.", "values": {"filled_shells": {"Gd 5d": {"electrons_per_atom": 2.2, "centre_eV": -1.98, "lower_mark_eV": -5.2, "upper_mark_eV": -0.4}, "Gd 4f": {"electrons_per_atom": 7.0, "centre_eV": -5.37, "lower_mark_eV": -5.6, "upper_mark_eV": -5.3}, "Ni 3d": {"electrons_per_atom": 8.9, "centre_eV": -1.88, "lower_mark_eV": -2.4, "upper_mark_eV": -1.2}, "In 5s": {"electrons_per_atom": 1.1, "centre_eV": -5.74, "lower_mark_eV": -7.3, "upper_mark_eV": -3.0}, "In 5p": {"electrons_per_atom": 2.2, "centre_eV": -2.04, "lower_mark_eV": -5.0, "upper_mark_eV": -0.5}}, "states_at_the_fermi_level_per_eV_per_atom": 0.45, "mean_states_per_eV_per_atom_in_ranges_from_the_fermi_level": {"−1.5 to 0 eV": 0.76, "−0.3 to 0 eV": 0.52, "0 to 0.3 eV": 0.5, "0 to 1.5 eV": 0.77}, "shares_at_the_fermi_level_percent": {"Gd 5d": 53, "In 5p": 24, "Ni 3d": 9, "Gd 4f": 3, "In 5s": 2, "the rest": 8}, "states_at_the_fermi_level_per_eV_per_atom_of_its_element": {"Gd 5d": 0.52, "Gd 4f": 0.034, "Ni 3d": 0.24, "In 5s": 0.029, "In 5p": 0.29}}, "structure": {"cell": {"a": 14.54, "b": 21.809, "c": 3.657}, "sites": [["Gd", "2a", 0, 0, 0], ["Gd", "4g", 0.3142, 0, 0], ["Gd", "4i", 0, 0.158, 0], ["Gd", "4i", 0, 0.3753, 0], ["Gd", "8p", 0.246, 0.1695, 0], ["Ni", "8q", 0.1529, 0.3981, 0.5], ["In", "2c", 0.5, 0, 0.5], ["In", "8q", 0.103, 0.2648, 0.5], ["In", "8q", 0.1512, 0.0698, 0.5]], "relaxed_in": "r²SCAN", "starting_structure": "a calculated one from the Materials Project"}, "ground_state": {"method": "r²SCAN", "program": "our DFT code", "energy_above_hull_meV_per_atom": 0, "magnetic_order": "ferrimagnetic", "kind_of_order_is_decided_in_this_method": false}, "notes_on_the_results": {"notes": ["Within 1.5 eV of the Fermi level the density of states, per eV and atom and averaged over about 0.1 eV, is highest (3.50) at the upper end of that range. Within 1.5 eV of the Fermi level it is lowest (0.45) at the Fermi level.", "The remaining notes are on the crystal's structure and ground state.", "The magnetic order is undecided, since the lowest states are too close to rank with confidence."]}, "run_times": {"this_property": ["Our DFT code, r²SCAN single point with density of states (24 atoms, 90 k-points, 648-point k-mesh for the density of states, spin-polarised): 11 min on 16 vCPUs (Intel Xeon)."]}}